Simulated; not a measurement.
{"formula": "LaAcCuO4", "space_group": "I4mm", "property": "relaxed structure and formation energy", "method": {"name": "r²SCAN", "program": "dft", "known_error": "On oxides and halides in our tests, it missed measured formation enthalpies by 0.07 eV per atom and volumes by 1% on average."}, "notes": ["A learned potential took the relaxation's first steps, and DFT finished it. No distortion of lower symmetry was looked for, except any that an order of spins or orbitals brings, so the crystal may be unstable against one.", "The values with spin–orbit coupling rest on a further run, with no atom moved and the spins started along c. All the others leave it out.", "The hull is built from a list of measured and predicted phases of these elements, in the same method. Most of those were relaxed by a learned potential and then loosely by DFT, which in a few left the potential's cell as it was.", "In our tests the cohesive energies of 22 transition metals missed by 0.4 eV per atom on average, and a compound carries its elements' errors in proportion.", "A label such as O1 counts that element's sites, in the structure's order.", "The formation energy is relative to double hcp La, fcc Cu, fcc Ac and O₂ molecules.", "Our list of phases has no other structure of this formula, so none was compared.", "Actinium has no stable isotope, so this crystal is radioactive.", "Its gap is called direct or indirect in the zone of the magnetic cell, which is twice as large as the crystal's primitive cell and folds its bands.", "r²SCAN can choose the wrong magnetic order, or give one to a crystal that really has none."], "caution": "Some of these results are doubtful; see the notes after them.", "values": {"formation_energy_eV_per_atom": -2.834, "energy_above_hull_meV_per_atom": 17, "cohesive_energy_eV_per_atom": 6.08, "band_gap_eV": 0.83, "gap_is_direct": false, "least_direct_gap_eV": 0.93, "density_g_per_cm3": 8.34, "volume_Å3_per_atom": 14.03, "magnetic_order": "antiferromagnetic", "kind_of_order_is_decided_in_this_method": true, "net_moment_μB_per_formula_unit": 0.0, "formation_energy_with_spin_orbit_eV_per_atom": -2.832, "band_gap_with_spin_orbit_eV": 0.81, "dimensions_of_bonding": 3, "is_polar": true, "nearest_neighbours_Å": {"Cu–O": 1.91, "La–O": 2.37, "Ac–O": 2.45}, "neighbours": {"La": "9 O (1 at 2.37, 4 at 2.63 and 4 at 2.76 Å)", "Cu": "6 O (4 at 1.91, 1 at 2.34 and 1 at 2.62 Å) [CuO₆ octahedron, uneven bonds]", "Ac": "9 O (1 at 2.45, 4 at 2.71 and 4 at 2.77 Å)", "O1": "1 La at 2.37 Å, 1 Cu at 2.62 Å and 4 Ac at 2.77 Å", "O2": "1 Cu at 2.34 Å, 1 Ac at 2.45 Å and 4 La at 2.76 Å", "O3": "2 Cu at 1.91 Å (177° apart), 2 La at 2.63 Å and 2 Ac at 2.71 Å"}, "shortest_distances_of_other_pairs_Å": {"La–Cu": 3.22, "Cu–Ac": 3.34, "La–Ac": 3.74, "La–La": 3.81, "Cu–Cu": 3.81, "Ac–Ac": 3.81}, "lowest_mixture_of_other_formulas": [{"formula": "Ac2CuO4", "space_group": "I4/mmm", "share_of_atoms": 0.5, "formation_energy_eV_per_atom": -2.829, "structure_is_from": "our own calculations"}, {"formula": "La2CuO4", "space_group": "I4/mmm", "share_of_atoms": 0.5, "formation_energy_eV_per_atom": -2.874, "structure_is_from": "the Materials Project"}], "energy_above_that_mixture_meV_per_atom": 17}, "structure": {"cell": {"a": 3.811, "c": 13.521}, "sites": [["La", "2a", 0, 0, 0], ["Cu", "2a", 0, 0, 0.3693], ["Ac", "2a", 0, 0, 0.7234], ["O", "2a", 0, 0, 0.1752], ["O", "2a", 0, 0, 0.5425], ["O", "4b", 0, 0.5, 0.3661]], "relaxed_in": "r²SCAN", "before_relaxation": {"source": "a calculated one from the Alexandria database", "space_group": "I4mm", "cell": {"a": 3.84, "c": 13.527}, "sites": [["La", "2a", 0, 0, 0], ["Cu", "2a", 0, 0, 0.3695], ["Ac", "2a", 0, 0, 0.7232], ["O", "2a", 0, 0, 0.1738], ["O", "2a", 0, 0, 0.5432], ["O", "4b", 0, 0.5, 0.3656]]}}, "notes_on_the_results": {"notes": ["Through its 9 O, La shares faces with 4 La, 4 Cu and 1 Ac, edges with 4 Ac, and corners with 4 La, 1 Cu and 4 Ac. Through its 6 O, Cu shares faces with 4 La and 4 Ac, and corners with 1 La, 4 Cu (Cu–O–Cu 177°) and 1 Ac. Through its 9 O, Ac shares faces with 1 La, 4 Cu and 4 Ac, edges with 4 La, and corners with 4 La, 1 Cu and 4 Ac.", "Without a U, the gap in r²SCAN of a compound with moments on an open d shell can be several times too narrow."]}, "run_times": {"relaxation_and_ground_state": ["The learned potential PET-MAD, first guess at the structure, which DFT may not use (7 atoms): 11 s on 4 vCPUs (Intel Xeon).", "r²SCAN single point, 8 runs: from 7 s (7 atoms, 288 k-points, light settings) to 1.9 min (14 atoms, 144 k-points, spin-polarised, light settings) on 4 vCPUs, summing to 6.1 min.", "r²SCAN single point, 2 runs (14 atoms, spin-polarised): 32 s (144 k-points, light settings) and 44 s (200 k-points) on 16 vCPUs (Intel Xeon).", "r²SCAN relaxation, 2 runs (7 atoms, 400 k-points): 59 s (8 steps) and 96 s (7 steps) on 4 vCPUs.", "r²SCAN relaxation, 2 runs (spin-polarised): 56 s (7 atoms, 400 k-points, 13 steps) and 2.0 min (14 atoms, 120 k-points, 7 steps) on 16 vCPUs.", "r²SCAN single point with band energies, 3 runs (14 atoms, 200 k-points, spin-polarised): from 48 s (bands at 22 k-points) to 2.3 min (bands at 129 k-points) on 16 vCPUs (Intel Xeon), summing to 4.0 min.", "r²SCAN single point with band energies (14 atoms, 75 k-points, bands at 12 k-points, spin-polarised): 85 s on 4 vCPUs (Intel Xeon).", "r²SCAN+SOC single point with band energies (14 atoms, 75 k-points, bands at 12 k-points): 78 s on 16 vCPUs (Intel Xeon).", "Together these used 3.2 vCPU-hours."]}}